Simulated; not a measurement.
{"material": "amorphous AlLuO₃ on 4H-SiC", "family": "amorphous insulators on GaN and silicon carbide", "design": {"channel": "4H-SiC", "host": "Lu", "guest": "Al", "share": 0.5, "nitrogen": 0}, "what": "one periodic stack of amorphous AlLuO₃ and 4H-SiC(0001), with two interfaces", "formula": "Al21Lu21C120H24O75Si120", "method": "Quenched from the melt with the learned potential PET-MAD, and partly relaxed in r²SCAN with the channel's inner planes held. The barriers use this stack's line-up, HSE06 edges for the channel, and dielectric-dependent PBE0 edges for the vibrating glass. The channel is two mirrored halves, whose backs are capped with hydrogen and face each other across a gap.", "check_against_measurements": {"summary": "Barriers for holes were compared with 18 photoemission values from three groups, mostly of simple oxides on GaN. A change of insulator within one group's values was 0.63 eV off, against 1.03 eV for predicting no change, but among the metal oxides alone it was hardly better than predicting no change. Barriers for electrons failed the same check (1.6 eV off, no better than no change), and oxynitrides, the interface's own dipole and the other properties are unchecked.", "properties": {"barrier for holes": {"bar": "missed, with an error in a change of 0.63 eV, where 0.5 was allowed and predicting no change gives 1.03", "least_change_taken_as_resolved": "0.65 eV"}}, "failed": {"barrier for electrons": "an error in a change of 1.63 eV, against a bar of 0.50 and 1.60 for predicting no change"}}, "known_limit": "Against 12 measured cases on GaN and SiC, ten of this method's conduction edges were within about 0.8 eV, as often high as low. MgO's was about 3 eV too low, and that of an oxide of Al and Ti 1.5 eV too high. So a change in the barrier for electrons between insulators was no better than predicting none.", "caveats": ["By our own rule, a cell is partly crystallised if its cations' strongest Bragg peak is over half a perfect crystal's. Glassy ones have 0.15 to 0.4 of it, and some lie between.", "The hybrid's gaps of these glasses can miss those of real films by about 2 eV either way. Silica's is 9.9 eV against a measured 8.9 (Afanas'ev and Stesmans, 2000), and MgO's barriers on GaN are 2.3 eV for holes and 0.1 for electrons, against a measured 1.2 and 2.8 (Supardan and colleagues, 2019)."], "against_photoemission": "This very pair wasn't compared. In the check's Al₂O₃ on 4H-SiC, the insulator's conduction edge over the channel's valence edge is 0.82 eV below one group's measured value, and the barrier for holes is 0.71 eV above one group's measured value. In the check's Al₂Hf₂O₇ on 4H-SiC, the insulator's conduction edge over the channel's valence edge is 0.24 eV below one group's measured value, and the barrier for holes is 1.01 eV above one group's measured value. This design may miss by another amount.", "quench_ps": 13.8, "partly_crystallised": false, "strongest_bragg_peak_of_the_cations": 0.361, "barriers_ev": {"electrons": 0.944, "holes": 2.316}, "r2scan_gap_at_one_k_point_ev": 2.916, "largest_force_left_ev_angstrom": 0.058, "structure_from_learned_potential": {"lattice_angstrom": [[9.228, 5.328, 0.0], [-9.228, 5.328, 0.0], [0.0, 0.0, 44.507]], "sites_fractional": [["Si", 0.9988, 0.5012, 0.6148], ["Si", 0.1644, 0.8378, 0.6142], ["Si", 0.0017, 0.997, 0.6171], ["Si", 0.1566, 0.333, 0.6162], ["Si", 0.3273, 0.6697, 0.6159], ["Si", 0.3347, 0.1711, 0.6153], ["Si", 0.4934, 0.5021, 0.6161], ["Si", 0.6651, 0.834, 0.6158], ["Si", 0.4921, 0.9967, 0.6161], ["Si", 0.6661, 0.3358, 0.6158], ["Si", 0.8266, 0.6587, 0.6191], ["Si", 0.8302, 0.1659, 0.6147], ["C", 0.1643, 0.67, 0.6012], ["C", 0.3317, 0.0034, 0.6007], ["C", 0.1642, 0.1677, 0.6029], ["C", 0.3256, 0.5001, 0.6024], ["C", 0.4978, 0.8332, 0.6019], ["C", 0.4996, 0.3377, 0.6017], ["C", 0.6641, 0.666, 0.603], ["C", 0.8342, 0.9996, 0.6025], ["C", 0.6615, 0.1644, 0.6026], ["C", 0.8316, 0.5002, 0.6017], ["C", 0.9929, 0.8289, 0.6027], ["C", 0.995, 0.3324, 0.6006], ["Si", 0.1664, 0.6672, 0.5589], ["Si", 0.3334, 0.0009, 0.5588], ["Si", 0.166, 0.1667, 0.5596], ["Si", 0.3318, 0.4999, 0.5594], ["Si", 0.4996, 0.8333, 0.5593], ["Si", 0.5002, 0.3344, 0.5592], ["Si", 0.6666, 0.6663, 0.5598], ["Si", 0.8339, 0.9998, 0.5594], ["Si", 0.6655, 0.1662, 0.5594], ["Si", 0.8329, 0.5005, 0.5593], ["Si", 0.9979, 0.832, 0.5596], ["Si", 0.9993, 0.3331, 0.5587], ["C", 0.1667, 0.5, 0.5451], ["C", 0.3333, 0.8333, 0.5451], ["C", 0.1667, 1.0, 0.5451], ["C", 0.3333, 0.3333, 0.5451], ["C", 0.5, 0.6667, 0.5451], ["C", 0.5, 0.1667, 0.5451], ["C", 0.6667, 0.5, 0.5451], ["C", 0.8333, 0.8333, 0.5451], ["C", 0.6667, 1.0, 0.5451], ["C", 0.8333, 0.3333, 0.5451], ["C", 0.0, 0.6667, 0.5451], ["C", 0.0, 0.1667, 0.5451], ["Si", 0.1667, 0.5, 0.5026], ["Si", 0.3333, 0.8333, 0.5026], ["Si", 0.1667, 1.0, 0.5026], ["Si", 0.3333, 0.3333, 0.5026], ["Si", 0.5, 0.6667, 0.5026], ["Si", 0.5, 0.1667, 0.5026], ["Si", 0.6667, 0.5, 0.5026], ["Si", 0.8333, 0.8333, 0.5026], ["Si", 0.6667, 1.0, 0.5026], ["Si", 0.8333, 0.3333, 0.5026], ["Si", 0.0, 0.6667, 0.5026], ["Si", 0.0, 0.1667, 0.5026], ["C", 0.1667, 0.6667, 0.4884], ["C", 0.3333, 0.0, 0.4884], ["C", 0.1667, 0.1667, 0.4884], ["C", 0.3333, 0.5, 0.4884], ["C", 0.5, 0.8333, 0.4884], ["C", 0.5, 0.3333, 0.4884], ["C", 0.6667, 0.6667, 0.4884], ["C", 0.8333, 0.0, 0.4884], ["C", 0.6667, 0.1667, 0.4884], ["C", 0.8333, 0.5, 0.4884], ["C", 0.0, 0.8333, 0.4884], ["C", 0.0, 0.3333, 0.4884], ["Si", 0.1667, 0.6667, 0.446], ["Si", 0.3333, 0.0, 0.446], ["Si", 0.1667, 0.1667, 0.446], ["Si", 0.3333, 0.5, 0.446], ["Si", 0.5, 0.8333, 0.446], ["Si", 0.5, 0.3333, 0.446], ["Si", 0.6667, 0.6667, 0.446], ["Si", 0.8333, 0.0, 0.446], ["Si", 0.6667, 0.1667, 0.446], ["Si", 0.8333, 0.5, 0.446], ["Si", 0.0, 0.8333, 0.446], ["Si", 0.0, 0.3333, 0.446], ["C", 1.0, 0.5, 0.432], ["C", 0.1667, 0.8333, 0.432], ["C", 0.0, 0.0, 0.432], ["C", 0.1667, 0.3333, 0.432], ["C", 0.3333, 0.6667, 0.432], ["C", 0.3333, 0.1667, 0.432], ["C", 0.5, 0.5, 0.432], ["C", 0.6667, 0.8333, 0.432], ["C", 0.5, 1.0, 0.432], ["C", 0.6667, 0.3333, 0.432], ["C", 0.8333, 0.6667, 0.432], ["C", 0.8333, 0.1667, 0.432], ["Si", 1.0, 0.5, 0.3894], ["Si", 0.1667, 0.8333, 0.3894], ["Si", 0.0, 0.0, 0.3894], ["Si", 0.1667, 0.3333, 0.3894], ["Si", 0.3333, 0.6667, 0.3894], ["Si", 0.3333, 0.1667, 0.3894], ["Si", 0.5, 0.5, 0.3894], ["Si", 0.6667, 0.8333, 0.3894], ["Si", 0.5, 1.0, 0.3894], ["Si", 0.6667, 0.3333, 0.3894], ["Si", 0.8333, 0.6667, 0.3894], ["Si", 0.8333, 0.1667, 0.3894], ["C", 0.1667, 0.6667, 0.3753], ["C", 0.3333, 0.0, 0.3753], ["C", 0.1667, 0.1667, 0.3753], ["C", 0.3333, 0.5, 0.3753], ["C", 0.5, 0.8333, 0.3753], ["C", 0.5, 0.3333, 0.3753], ["C", 0.6667, 0.6667, 0.3753], ["C", 0.8333, 0.0, 0.3753], ["C", 0.6667, 0.1667, 0.3753], ["C", 0.8333, 0.5, 0.3753], ["C", 0.0, 0.8333, 0.3753], ["C", 0.0, 0.3333, 0.3753], ["H", 0.1667, 0.6667, 0.3512], ["H", 0.3333, 0.0, 0.3512], ["H", 0.1667, 0.1667, 0.3512], ["H", 0.3333, 0.5, 0.3512], ["H", 0.5, 0.8333, 0.3512], ["H", 0.5, 0.3333, 0.3512], ["H", 0.6667, 0.6667, 0.3512], ["H", 0.8333, 0.0, 0.3512], ["H", 0.6667, 0.1667, 0.3512], ["H", 0.8333, 0.5, 0.3512], ["H", 0.0, 0.8333, 0.3512], ["H", 0.0, 0.3333, 0.3512], ["Si", 0.9989, 0.505, 0.9981], ["Si", 0.1675, 0.8375, 0.9984], ["Si", 0.0061, 0.0095, 0.9992], ["Si", 0.1697, 0.3398, 0.0029], ["Si", 0.3335, 0.6717, 0.0014], ["Si", 0.3323, 0.1673, 0.9999], ["Si", 0.4974, 0.5053, 0.9983], ["Si", 0.6692, 0.8417, 0.9994], ["Si", 0.5005, 0.003, 0.0022], ["Si", 0.6632, 0.3353, 0.9992], ["Si", 0.8347, 0.6734, 0.9998], ["Si", 0.836, 0.1741, 0.0018], ["C", 0.1647, 0.6696, 0.0136], ["C", 0.333, 0.0021, 0.0144], ["C", 0.1695, 0.1716, 0.0145], ["C", 0.3358, 0.5063, 0.0153], ["C", 0.5018, 0.8369, 0.0145], ["C", 0.4986, 0.3375, 0.0128], ["C", 0.6661, 0.6716, 0.0126], ["C", 0.8366, 0.0054, 0.014], ["C", 0.6671, 0.1722, 0.0148], ["C", 0.8315, 0.5027, 0.0127], ["C", 0.0017, 0.8393, 0.0133], ["C", 0.0015, 0.3407, 0.0143], ["Si", 0.1657, 0.6669, 0.0562], ["Si", 0.3328, 0.0, 0.0567], ["Si", 0.1671, 0.1669, 0.0569], ["Si", 0.3343, 0.5012, 0.0572], ["Si", 0.5005, 0.8337, 0.0569], ["Si", 0.4998, 0.3342, 0.0561], ["Si", 0.6664, 0.6675, 0.056], ["Si", 0.834, 0.0005, 0.0566], ["Si", 0.6667, 0.168, 0.057], ["Si", 0.8331, 0.5003, 0.0561], ["Si", 0.0004, 0.8344, 0.0561], ["Si", 0.0002, 0.3352, 0.0568], ["C", 0.1667, 0.5, 0.0706], ["C", 0.3333, 0.8333, 0.0706], ["C", 0.1667, 1.0, 0.0706], ["C", 0.3333, 0.3333, 0.0706], ["C", 0.5, 0.6667, 0.0706], ["C", 0.5, 0.1667, 0.0706], ["C", 0.6667, 0.5, 0.0706], ["C", 0.8333, 0.8333, 0.0706], ["C", 0.6667, 1.0, 0.0706], ["C", 0.8333, 0.3333, 0.0706], ["C", 0.0, 0.6667, 0.0706], ["C", 0.0, 0.1667, 0.0706], ["Si", 0.1667, 0.5, 0.1131], ["Si", 0.3333, 0.8333, 0.1131], ["Si", 0.1667, 1.0, 0.1131], ["Si", 0.3333, 0.3333, 0.1131], ["Si", 0.5, 0.6667, 0.1131], ["Si", 0.5, 0.1667, 0.1131], ["Si", 0.6667, 0.5, 0.1131], ["Si", 0.8333, 0.8333, 0.1131], ["Si", 0.6667, 1.0, 0.1131], ["Si", 0.8333, 0.3333, 0.1131], ["Si", 0.0, 0.6667, 0.1131], ["Si", 0.0, 0.1667, 0.1131], ["C", 0.1667, 0.6667, 0.1273], ["C", 0.3333, 0.0, 0.1273], ["C", 0.1667, 0.1667, 0.1273], ["C", 0.3333, 0.5, 0.1273], ["C", 0.5, 0.8333, 0.1273], ["C", 0.5, 0.3333, 0.1273], ["C", 0.6667, 0.6667, 0.1273], ["C", 0.8333, 0.0, 0.1273], ["C", 0.6667, 0.1667, 0.1273], ["C", 0.8333, 0.5, 0.1273], ["C", 0.0, 0.8333, 0.1273], ["C", 0.0, 0.3333, 0.1273], ["Si", 0.1667, 0.6667, 0.1697], ["Si", 0.3333, 0.0, 0.1697], ["Si", 0.1667, 0.1667, 0.1697], ["Si", 0.3333, 0.5, 0.1697], ["Si", 0.5, 0.8333, 0.1697], ["Si", 0.5, 0.3333, 0.1697], ["Si", 0.6667, 0.6667, 0.1697], ["Si", 0.8333, 0.0, 0.1697], ["Si", 0.6667, 0.1667, 0.1697], ["Si", 0.8333, 0.5, 0.1697], ["Si", 0.0, 0.8333, 0.1697], ["Si", 0.0, 0.3333, 0.1697], ["C", 1.0, 0.5, 0.1837], ["C", 0.1667, 0.8333, 0.1837], ["C", 0.0, 0.0, 0.1837], ["C", 0.1667, 0.3333, 0.1837], ["C", 0.3333, 0.6667, 0.1837], ["C", 0.3333, 0.1667, 0.1837], ["C", 0.5, 0.5, 0.1837], ["C", 0.6667, 0.8333, 0.1837], ["C", 0.5, 1.0, 0.1837], ["C", 0.6667, 0.3333, 0.1837], ["C", 0.8333, 0.6667, 0.1837], ["C", 0.8333, 0.1667, 0.1837], ["Si", 1.0, 0.5, 0.2263], ["Si", 0.1667, 0.8333, 0.2263], ["Si", 0.0, 0.0, 0.2263], ["Si", 0.1667, 0.3333, 0.2263], ["Si", 0.3333, 0.6667, 0.2263], ["Si", 0.3333, 0.1667, 0.2263], ["Si", 0.5, 0.5, 0.2263], ["Si", 0.6667, 0.8333, 0.2263], ["Si", 0.5, 1.0, 0.2263], ["Si", 0.6667, 0.3333, 0.2263], ["Si", 0.8333, 0.6667, 0.2263], ["Si", 0.8333, 0.1667, 0.2263], ["C", 0.1667, 0.6667, 0.2405], ["C", 0.3333, 0.0, 0.2405], ["C", 0.1667, 0.1667, 0.2405], ["C", 0.3333, 0.5, 0.2405], ["C", 0.5, 0.8333, 0.2405], ["C", 0.5, 0.3333, 0.2405], ["C", 0.6667, 0.6667, 0.2405], ["C", 0.8333, 0.0, 0.2405], ["C", 0.6667, 0.1667, 0.2405], ["C", 0.8333, 0.5, 0.2405], ["C", 0.0, 0.8333, 0.2405], ["C", 0.0, 0.3333, 0.2405], ["H", 0.1667, 0.6667, 0.2645], ["H", 0.3333, 0.0, 0.2645], ["H", 0.1667, 0.1667, 0.2645], ["H", 0.3333, 0.5, 0.2645], ["H", 0.5, 0.8333, 0.2645], ["H", 0.5, 0.3333, 0.2645], ["H", 0.6667, 0.6667, 0.2645], ["H", 0.8333, 0.0, 0.2645], ["H", 0.6667, 0.1667, 0.2645], ["H", 0.8333, 0.5, 0.2645], ["H", 0.0, 0.8333, 0.2645], ["H", 0.0, 0.3333, 0.2645], ["O", 0.6757, 0.8447, 0.7157], ["O", 0.8243, 0.498, 0.7863], ["Al", 0.1075, 0.912, 0.6842], ["O", 0.298, 0.7828, 0.8905], ["Lu", 0.8168, 0.5149, 0.9325], ["O", 0.8444, 0.3779, 0.6956], ["O", 0.566, 0.3922, 0.6994], ["Al", 0.2573, 0.5218, 0.7451], ["O", 0.668, 0.339, 0.6524], ["O", 0.8414, 0.7948, 0.7855], ["Lu", 0.1864, 0.6936, 0.9306], ["O", 0.1553, 0.3621, 0.7664], ["O", 0.8278, 0.0406, 0.9171], ["O", 0.8757, 0.1092, 0.7695], ["Lu", 0.3085, 0.7945, 0.7859], ["O", 0.994, 0.5886, 0.8964], ["O", 0.5095, 0.9384, 0.7609], ["Lu", 0.6704, 0.0796, 0.7921], ["O", 0.18, 0.3521, 0.9662], ["Al", 0.0341, 0.972, 0.8676], ["Al", 0.8035, 0.2396, 0.7211], ["O", 0.3214, 0.7625, 0.8323], ["O", 0.0358, 0.5342, 0.823], ["Lu", 0.864, 0.8634, 0.9321], ["Lu", 0.8026, 0.753, 0.7383], ["O", 0.0718, 0.9646, 0.9065], ["Al", 0.4035, 0.8937, 0.8609], ["O", 0.6488, 0.3246, 0.961], ["O", 0.2955, 0.0167, 0.7004], ["Lu", 0.8434, 0.9971, 0.6815], ["O", 0.4145, 0.0615, 0.8544], ["O", 0.8349, 0.678, 0.9628], ["O", 0.1274, 0.0774, 0.7793], ["O", 0.0995, 0.543, 0.744], ["Al", 0.2943, 0.8208, 0.6759], ["O", 0.9902, 0.5069, 0.9605], ["O", 0.1971, 0.2455, 0.9114], ["Al", 0.7627, 0.4891, 0.6836], ["O", 0.3488, 0.5078, 0.7124], ["O", 0.3801, 0.6465, 0.7711], ["Lu", 0.4926, 0.6847, 0.6825], ["O", 0.8148, 0.6356, 0.6559], ["O", 0.6803, 0.8676, 0.9622], ["O", 0.4518, 0.3275, 0.8616], ["Al", 0.9144, 0.6755, 0.8746], ["O", 0.0022, 0.2901, 0.882], ["Al", 0.1629, 0.2809, 0.8736], ["O", 0.607, 0.2475, 0.8082], ["O", 0.3254, 0.6877, 0.653], ["Lu", 0.2711, 0.0415, 0.7506], ["O", 0.6699, 0.8407, 0.653], ["Lu", 0.9616, 0.7042, 0.8066], ["Lu", 0.3722, 0.186, 0.8179], ["Al", 0.6641, 0.347, 0.7738], ["O", 0.0245, 0.0275, 0.9624], ["O", 0.4009, 0.1476, 0.9126], ["O", 0.1362, 0.3301, 0.6542], ["Lu", 0.0681, 0.1691, 0.7428], ["O", 0.2875, 0.2485, 0.725], ["O", 0.2116, 0.5065, 0.9176], ["Al", 0.4462, 0.473, 0.8456], ["O", 0.516, 0.0109, 0.9653], ["O", 0.4946, 0.2652, 0.7563], ["O", 0.4674, 0.9841, 0.6529], ["Al", 0.3216, 0.5073, 0.9471], ["O", 0.595, 0.5639, 0.7504], ["O", 0.3393, 0.005, 0.7923], ["O", 0.8066, 0.6767, 0.9043], ["O", 0.277, 0.4499, 0.8572], ["Al", 0.9649, 0.3367, 0.6713], ["O", 0.1072, 0.7833, 0.7627], ["Al", 0.0399, 0.6597, 0.7305], ["O", 0.138, 0.1375, 0.8485], ["Lu", 0.769, 0.1358, 0.8791], ["O", 0.6458, 0.09, 0.7078], ["O", 0.6341, 0.1181, 0.919], ["O", 0.4738, 0.5089, 0.653], ["Lu", 0.3106, 0.3312, 0.6794], ["O", 0.8568, 0.6075, 0.7186], ["Al", 0.4771, 0.3926, 0.7338], ["O", 0.9918, 0.9442, 0.7123], ["Al", 0.223, 0.1084, 0.928], ["O", 0.4076, 0.8082, 0.7039], ["Al", 0.5586, 0.919, 0.7253], ["O", 0.1722, 0.8364, 0.9621], ["O", 0.0062, 0.4929, 0.6508], ["Al", 0.4988, 0.2107, 0.8787], ["O", 0.346, 0.186, 0.6521], ["Lu", 0.5083, 0.1639, 0.6819], ["O", 0.6769, 0.8925, 0.8085], ["O", 0.1762, 0.8573, 0.6507], ["Al", 0.6671, 0.8428, 0.8467], ["Al", 0.5129, 0.1515, 0.9426], ["O", 0.9525, 0.2194, 0.7058], ["O", 0.692, 0.2969, 0.8772], ["Lu", 0.1757, 0.5803, 0.8632], ["Lu", 0.7897, 0.3898, 0.8355], ["O", 0.1261, 0.7552, 0.6985], ["O", 0.5679, 0.6576, 0.8438], ["O", 0.8555, 0.9404, 0.8564], ["O", 0.8485, 0.2197, 0.8232], ["Lu", 0.558, 0.6446, 0.7918], ["O", 0.8087, 0.5888, 0.8434], ["O", 0.3321, 0.6652, 0.9644], ["O", 0.4464, 0.4241, 0.8077], ["O", 0.768, 0.2714, 0.7577], ["Lu", 0.983, 0.3849, 0.7846], ["Lu", 0.9295, 0.0155, 0.8058], ["O", 0.3359, 0.1528, 0.9629], ["O", 0.5882, 0.9341, 0.864], ["O", 0.842, 0.1691, 0.652], ["O", 0.0414, 0.8259, 0.8518], ["Lu", 0.0219, 0.2707, 0.9306], ["Al", 0.6921, 0.0293, 0.9443], ["O", 0.8358, 0.1789, 0.9651], ["O", 0.0115, 0.9873, 0.6549], ["O", 0.477, 0.5088, 0.9616]]}, "structure_after_r2scan": {"lattice_angstrom": [[9.228, 5.328, 0.0], [-9.228, 5.328, 0.0], [0.0, 0.0, 44.507]], "sites_fractional": [["Si", 0.9997, 0.4982, 0.6149], ["Si", 0.1654, 0.8346, 0.6143], ["Si", 0.0029, 0.9947, 0.6169], ["Si", 0.1587, 0.331, 0.616], ["Si", 0.329, 0.6678, 0.6159], ["Si", 0.3364, 0.1677, 0.6154], ["Si", 0.4949, 0.4992, 0.6159], ["Si", 0.6663, 0.8315, 0.6157], ["Si", 0.4937, 0.9941, 0.6158], ["Si", 0.668, 0.333, 0.6154], ["Si", 0.8285, 0.6562, 0.6189], ["Si", 0.8316, 0.1629, 0.6148], ["C", 0.1649, 0.6673, 0.6013], ["C", 0.3324, 0.0004, 0.6007], ["C", 0.1662, 0.1659, 0.6029], ["C", 0.3273, 0.4985, 0.6023], ["C", 0.4992, 0.8311, 0.6017], ["C", 0.5009, 0.3352, 0.6017], ["C", 0.6655, 0.6638, 0.6029], ["C", 0.8351, 0.9972, 0.6023], ["C", 0.6631, 0.1621, 0.6023], ["C", 0.8331, 0.498, 0.6015], ["C", 0.9945, 0.8269, 0.6026], ["C", 0.9963, 0.33, 0.6005], ["Si", 0.1664, 0.6668, 0.5591], ["Si", 0.3335, 0.0004, 0.5588], ["Si", 0.1664, 0.1665, 0.5597], ["Si", 0.3319, 0.4997, 0.5595], ["Si", 0.4998, 0.8329, 0.5593], ["Si", 0.5004, 0.334, 0.5593], ["Si", 0.6668, 0.6659, 0.5599], ["Si", 0.834, 0.9993, 0.5595], ["Si", 0.6658, 0.1657, 0.5595], ["Si", 0.8333, 0.5001, 0.5593], ["Si", 0.9981, 0.8315, 0.5597], ["Si", 0.9994, 0.3327, 0.5588], ["C", 0.1667, 0.5, 0.5451], ["C", 0.3333, 0.8333, 0.5451], ["C", 0.1667, 1.0, 0.5451], ["C", 0.3333, 0.3333, 0.5451], ["C", 0.5, 0.6667, 0.5451], ["C", 0.5, 0.1667, 0.5451], ["C", 0.6667, 0.5, 0.5451], ["C", 0.8333, 0.8333, 0.5451], ["C", 0.6667, 1.0, 0.5451], ["C", 0.8333, 0.3333, 0.5451], ["C", 0.0, 0.6667, 0.5451], ["C", 0.0, 0.1667, 0.5451], ["Si", 0.1667, 0.5, 0.5026], ["Si", 0.3333, 0.8333, 0.5026], ["Si", 0.1667, 1.0, 0.5026], ["Si", 0.3333, 0.3333, 0.5026], ["Si", 0.5, 0.6667, 0.5026], ["Si", 0.5, 0.1667, 0.5026], ["Si", 0.6667, 0.5, 0.5026], ["Si", 0.8333, 0.8333, 0.5026], ["Si", 0.6667, 1.0, 0.5026], ["Si", 0.8333, 0.3333, 0.5026], ["Si", 0.0, 0.6667, 0.5026], ["Si", 0.0, 0.1667, 0.5026], ["C", 0.1667, 0.6667, 0.4884], ["C", 0.3333, 0.0, 0.4884], ["C", 0.1667, 0.1667, 0.4884], ["C", 0.3333, 0.5, 0.4884], ["C", 0.5, 0.8333, 0.4884], ["C", 0.5, 0.3333, 0.4884], ["C", 0.6667, 0.6667, 0.4884], ["C", 0.8333, 0.0, 0.4884], ["C", 0.6667, 0.1667, 0.4884], ["C", 0.8333, 0.5, 0.4884], ["C", 0.0, 0.8333, 0.4884], ["C", 0.0, 0.3333, 0.4884], ["Si", 0.1667, 0.6667, 0.446], ["Si", 0.3333, 0.0, 0.446], ["Si", 0.1667, 0.1667, 0.446], ["Si", 0.3333, 0.5, 0.446], ["Si", 0.5, 0.8333, 0.446], ["Si", 0.5, 0.3333, 0.446], ["Si", 0.6667, 0.6667, 0.446], ["Si", 0.8333, 0.0, 0.446], ["Si", 0.6667, 0.1667, 0.446], ["Si", 0.8333, 0.5, 0.446], ["Si", 0.0, 0.8333, 0.446], ["Si", 0.0, 0.3333, 0.446], ["C", 1.0, 0.5, 0.432], ["C", 0.1667, 0.8333, 0.432], ["C", 0.0, 0.0, 0.432], ["C", 0.1667, 0.3333, 0.432], ["C", 0.3333, 0.6667, 0.432], ["C", 0.3333, 0.1667, 0.432], ["C", 0.5, 0.5, 0.432], ["C", 0.6667, 0.8333, 0.432], ["C", 0.5, 1.0, 0.432], ["C", 0.6667, 0.3333, 0.432], ["C", 0.8333, 0.6667, 0.432], ["C", 0.8333, 0.1667, 0.432], ["Si", 1.0, 0.5, 0.3894], ["Si", 0.1667, 0.8333, 0.3894], ["Si", 0.0, 0.0, 0.3894], ["Si", 0.1667, 0.3333, 0.3894], ["Si", 0.3333, 0.6667, 0.3894], ["Si", 0.3333, 0.1667, 0.3894], ["Si", 0.5, 0.5, 0.3894], ["Si", 0.6667, 0.8333, 0.3894], ["Si", 0.5, 1.0, 0.3894], ["Si", 0.6667, 0.3333, 0.3894], ["Si", 0.8333, 0.6667, 0.3894], ["Si", 0.8333, 0.1667, 0.3894], ["C", 0.1667, 0.6667, 0.3753], ["C", 0.3333, 0.0, 0.3753], ["C", 0.1667, 0.1667, 0.3753], ["C", 0.3333, 0.5, 0.3753], ["C", 0.5, 0.8333, 0.3753], ["C", 0.5, 0.3333, 0.3753], ["C", 0.6667, 0.6667, 0.3753], ["C", 0.8333, 0.0, 0.3753], ["C", 0.6667, 0.1667, 0.3753], ["C", 0.8333, 0.5, 0.3753], ["C", 0.0, 0.8333, 0.3753], ["C", 0.0, 0.3333, 0.3753], ["H", 0.1667, 0.6667, 0.3512], ["H", 0.3333, 0.0, 0.3512], ["H", 0.1667, 0.1667, 0.3512], ["H", 0.3333, 0.5, 0.3512], ["H", 0.5, 0.8333, 0.3512], ["H", 0.5, 0.3333, 0.3512], ["H", 0.6667, 0.6667, 0.3512], ["H", 0.8333, 0.0, 0.3512], ["H", 0.6667, 0.1667, 0.3512], ["H", 0.8333, 0.5, 0.3512], ["H", 0.0, 0.8333, 0.3512], ["H", 0.0, 0.3333, 0.3512], ["Si", 0.9999, 0.5019, 0.9982], ["Si", 0.1689, 0.8346, 0.998], ["Si", 0.0061, 0.006, 0.9991], ["Si", 0.1702, 0.3361, 0.0027], ["Si", 0.334, 0.6681, 0.0012], ["Si", 0.3336, 0.1643, 0.9997], ["Si", 0.4981, 0.5018, 0.9983], ["Si", 0.6698, 0.8374, 0.9995], ["Si", 0.5017, 0.9993, 0.0022], ["Si", 0.6638, 0.3314, 0.9991], ["Si", 0.8346, 0.6689, 0.9996], ["Si", 0.8365, 0.17, 0.0015], ["C", 0.1658, 0.6671, 0.0134], ["C", 0.3342, 0.9994, 0.0143], ["C", 0.1701, 0.1684, 0.0144], ["C", 0.3359, 0.503, 0.0153], ["C", 0.5021, 0.8333, 0.0144], ["C", 0.4997, 0.3347, 0.0128], ["C", 0.6669, 0.6682, 0.0127], ["C", 0.8369, 0.0023, 0.0141], ["C", 0.6682, 0.169, 0.0147], ["C", 0.8321, 0.4994, 0.0126], ["C", 0.0021, 0.8359, 0.013], ["C", 0.0018, 0.3371, 0.0141], ["Si", 0.1659, 0.6665, 0.0561], ["Si", 0.3329, 0.9994, 0.0565], ["Si", 0.1673, 0.1664, 0.0567], ["Si", 0.3342, 0.5007, 0.057], ["Si", 0.5004, 0.833, 0.0568], ["Si", 0.4998, 0.3337, 0.0559], ["Si", 0.6664, 0.6669, 0.0559], ["Si", 0.8341, 0.9999, 0.0564], ["Si", 0.6669, 0.1675, 0.0568], ["Si", 0.833, 0.4995, 0.0559], ["Si", 0.0005, 0.8339, 0.0559], ["Si", 0.0002, 0.3345, 0.0567], ["C", 0.1667, 0.5, 0.0706], ["C", 0.3333, 0.8333, 0.0706], ["C", 0.1667, 1.0, 0.0706], ["C", 0.3333, 0.3333, 0.0706], ["C", 0.5, 0.6667, 0.0706], ["C", 0.5, 0.1667, 0.0706], ["C", 0.6667, 0.5, 0.0706], ["C", 0.8333, 0.8333, 0.0706], ["C", 0.6667, 1.0, 0.0706], ["C", 0.8333, 0.3333, 0.0706], ["C", 0.0, 0.6667, 0.0706], ["C", 0.0, 0.1667, 0.0706], ["Si", 0.1667, 0.5, 0.1131], ["Si", 0.3333, 0.8333, 0.1131], ["Si", 0.1667, 1.0, 0.1131], ["Si", 0.3333, 0.3333, 0.1131], ["Si", 0.5, 0.6667, 0.1131], ["Si", 0.5, 0.1667, 0.1131], ["Si", 0.6667, 0.5, 0.1131], ["Si", 0.8333, 0.8333, 0.1131], ["Si", 0.6667, 1.0, 0.1131], ["Si", 0.8333, 0.3333, 0.1131], ["Si", 0.0, 0.6667, 0.1131], ["Si", 0.0, 0.1667, 0.1131], ["C", 0.1667, 0.6667, 0.1273], ["C", 0.3333, 0.0, 0.1273], ["C", 0.1667, 0.1667, 0.1273], ["C", 0.3333, 0.5, 0.1273], ["C", 0.5, 0.8333, 0.1273], ["C", 0.5, 0.3333, 0.1273], ["C", 0.6667, 0.6667, 0.1273], ["C", 0.8333, 0.0, 0.1273], ["C", 0.6667, 0.1667, 0.1273], ["C", 0.8333, 0.5, 0.1273], ["C", 0.0, 0.8333, 0.1273], ["C", 0.0, 0.3333, 0.1273], ["Si", 0.1667, 0.6667, 0.1697], ["Si", 0.3333, 0.0, 0.1697], ["Si", 0.1667, 0.1667, 0.1697], ["Si", 0.3333, 0.5, 0.1697], ["Si", 0.5, 0.8333, 0.1697], ["Si", 0.5, 0.3333, 0.1697], ["Si", 0.6667, 0.6667, 0.1697], ["Si", 0.8333, 0.0, 0.1697], ["Si", 0.6667, 0.1667, 0.1697], ["Si", 0.8333, 0.5, 0.1697], ["Si", 0.0, 0.8333, 0.1697], ["Si", 0.0, 0.3333, 0.1697], ["C", 1.0, 0.5, 0.1837], ["C", 0.1667, 0.8333, 0.1837], ["C", 0.0, 0.0, 0.1837], ["C", 0.1667, 0.3333, 0.1837], ["C", 0.3333, 0.6667, 0.1837], ["C", 0.3333, 0.1667, 0.1837], ["C", 0.5, 0.5, 0.1837], ["C", 0.6667, 0.8333, 0.1837], ["C", 0.5, 1.0, 0.1837], ["C", 0.6667, 0.3333, 0.1837], ["C", 0.8333, 0.6667, 0.1837], ["C", 0.8333, 0.1667, 0.1837], ["Si", 1.0, 0.5, 0.2263], ["Si", 0.1667, 0.8333, 0.2263], ["Si", 0.0, 0.0, 0.2263], ["Si", 0.1667, 0.3333, 0.2263], ["Si", 0.3333, 0.6667, 0.2263], ["Si", 0.3333, 0.1667, 0.2263], ["Si", 0.5, 0.5, 0.2263], ["Si", 0.6667, 0.8333, 0.2263], ["Si", 0.5, 1.0, 0.2263], ["Si", 0.6667, 0.3333, 0.2263], ["Si", 0.8333, 0.6667, 0.2263], ["Si", 0.8333, 0.1667, 0.2263], ["C", 0.1667, 0.6667, 0.2405], ["C", 0.3333, 0.0, 0.2405], ["C", 0.1667, 0.1667, 0.2405], ["C", 0.3333, 0.5, 0.2405], ["C", 0.5, 0.8333, 0.2405], ["C", 0.5, 0.3333, 0.2405], ["C", 0.6667, 0.6667, 0.2405], ["C", 0.8333, 0.0, 0.2405], ["C", 0.6667, 0.1667, 0.2405], ["C", 0.8333, 0.5, 0.2405], ["C", 0.0, 0.8333, 0.2405], ["C", 0.0, 0.3333, 0.2405], ["H", 0.1667, 0.6667, 0.2645], ["H", 0.3333, 0.0, 0.2645], ["H", 0.1667, 0.1667, 0.2645], ["H", 0.3333, 0.5, 0.2645], ["H", 0.5, 0.8333, 0.2645], ["H", 0.5, 0.3333, 0.2645], ["H", 0.6667, 0.6667, 0.2645], ["H", 0.8333, 0.0, 0.2645], ["H", 0.6667, 0.1667, 0.2645], ["H", 0.8333, 0.5, 0.2645], ["H", 0.0, 0.8333, 0.2645], ["H", 0.0, 0.3333, 0.2645], ["O", 0.679, 0.8323, 0.7154], ["O", 0.8282, 0.4768, 0.7857], ["Al", 0.1085, 0.8979, 0.6844], ["O", 0.3035, 0.7682, 0.8908], ["Lu", 0.82, 0.5041, 0.9324], ["O", 0.8464, 0.3658, 0.6953], ["O", 0.5742, 0.3862, 0.6985], ["Al", 0.261, 0.5065, 0.7447], ["O", 0.6731, 0.3332, 0.652], ["O", 0.8465, 0.7735, 0.7846], ["Lu", 0.1871, 0.684, 0.9307], ["O", 0.1638, 0.3473, 0.7663], ["O", 0.8292, 0.0272, 0.9168], ["O", 0.8897, 0.0966, 0.7722], ["Lu", 0.3153, 0.7774, 0.7865], ["O", 0.9977, 0.5756, 0.896], ["O", 0.5173, 0.9248, 0.7615], ["Lu", 0.68, 0.061, 0.793], ["O", 0.1814, 0.3478, 0.9661], ["Al", 0.04, 0.9556, 0.8681], ["Al", 0.8096, 0.2288, 0.7206], ["O", 0.3283, 0.7447, 0.8328], ["O", 0.0409, 0.5158, 0.8229], ["Lu", 0.8657, 0.8515, 0.9322], ["Lu", 0.8048, 0.7376, 0.7375], ["O", 0.0767, 0.9486, 0.9068], ["Al", 0.4103, 0.8763, 0.8613], ["O", 0.651, 0.3173, 0.9609], ["O", 0.3026, 0.9989, 0.6995], ["Lu", 0.8447, 0.9883, 0.6813], ["O", 0.4233, 0.0451, 0.8549], ["O", 0.8331, 0.6679, 0.9626], ["O", 0.1328, 0.0554, 0.7782], ["O", 0.0989, 0.5195, 0.7425], ["Al", 0.3012, 0.8219, 0.6766], ["O", 0.9922, 0.504, 0.9605], ["O", 0.2007, 0.2287, 0.9114], ["Al", 0.7692, 0.4809, 0.6826], ["O", 0.3512, 0.4973, 0.7116], ["O", 0.3849, 0.6301, 0.7707], ["Lu", 0.4931, 0.6771, 0.6818], ["O", 0.8192, 0.6315, 0.6558], ["O", 0.6817, 0.8593, 0.9622], ["O", 0.4579, 0.3096, 0.8621], ["Al", 0.9169, 0.66, 0.8739], ["O", 0.0093, 0.2756, 0.882], ["Al", 0.1683, 0.2642, 0.8735], ["O", 0.6086, 0.227, 0.8073], ["O", 0.3291, 0.6855, 0.6529], ["Lu", 0.2812, 0.0239, 0.7502], ["O", 0.6707, 0.8354, 0.6528], ["Lu", 0.967, 0.6818, 0.8057], ["Lu", 0.3752, 0.1657, 0.8187], ["Al", 0.6698, 0.3247, 0.7731], ["O", 0.0227, 0.0223, 0.9621], ["O", 0.4036, 0.1311, 0.9127], ["O", 0.1389, 0.3268, 0.654], ["Lu", 0.0746, 0.1524, 0.743], ["O", 0.2945, 0.2345, 0.7243], ["O", 0.2148, 0.4963, 0.9171], ["Al", 0.4518, 0.4545, 0.8459], ["O", 0.5195, 0.0047, 0.9654], ["O", 0.506, 0.2461, 0.7535], ["O", 0.4714, 0.9811, 0.6526], ["Al", 0.3236, 0.5016, 0.9472], ["O", 0.5982, 0.547, 0.7502], ["O", 0.3434, 0.9869, 0.7926], ["O", 0.8118, 0.6666, 0.9036], ["O", 0.2827, 0.4322, 0.8571], ["Al", 0.9703, 0.3305, 0.671], ["O", 0.1167, 0.7624, 0.7625], ["Al", 0.0445, 0.6419, 0.73], ["O", 0.1444, 0.1203, 0.8485], ["Lu", 0.7757, 0.1225, 0.8781], ["O", 0.6514, 0.0785, 0.7076], ["O", 0.6372, 0.1072, 0.9185], ["O", 0.4744, 0.502, 0.6527], ["Lu", 0.3117, 0.3233, 0.6789], ["O", 0.8623, 0.5951, 0.7181], ["Al", 0.485, 0.3769, 0.733], ["O", 0.9958, 0.9314, 0.7117], ["Al", 0.228, 0.0933, 0.9281], ["O", 0.4113, 0.8006, 0.7043], ["Al", 0.5635, 0.9081, 0.7255], ["O", 0.1749, 0.8328, 0.9616], ["O", 0.0051, 0.4859, 0.6509], ["Al", 0.5055, 0.1936, 0.8794], ["O", 0.35, 0.1793, 0.6522], ["Lu", 0.5164, 0.159, 0.6821], ["O", 0.6826, 0.8707, 0.8086], ["O", 0.1773, 0.8513, 0.6507], ["Al", 0.673, 0.8238, 0.8471], ["Al", 0.5186, 0.1436, 0.9426], ["O", 0.9578, 0.2078, 0.7061], ["O", 0.6981, 0.2841, 0.8772], ["Lu", 0.1797, 0.5618, 0.8643], ["Lu", 0.789, 0.371, 0.835], ["O", 0.1278, 0.7414, 0.6982], ["O", 0.5732, 0.6386, 0.8443], ["O", 0.8618, 0.924, 0.8566], ["O", 0.8476, 0.2024, 0.8254], ["Lu", 0.5623, 0.6253, 0.7919], ["O", 0.8132, 0.5728, 0.8427], ["O", 0.3319, 0.6589, 0.9642], ["O", 0.4516, 0.4043, 0.808], ["O", 0.7767, 0.2503, 0.758], ["Lu", 0.9897, 0.3642, 0.7851], ["Lu", 0.9371, 0.9886, 0.8059], ["O", 0.3383, 0.1479, 0.9629], ["O", 0.5949, 0.9168, 0.8641], ["O", 0.8459, 0.1637, 0.6519], ["O", 0.0442, 0.8105, 0.8509], ["Lu", 0.0253, 0.2513, 0.9307], ["Al", 0.6951, 0.0199, 0.9441], ["O", 0.8373, 0.1713, 0.9646], ["O", 0.0116, 0.9837, 0.6545], ["O", 0.4786, 0.5039, 0.9617]]}, "definitions": "The barrier for holes is the channel's valence edge less the insulator's, and that for electrons is the insulator's conduction edge less the channel's. By our own rule, the glass's valence edge passes over one filled level for every 20 anions, which in oxides usually puts it 0.2 to 0.7 eV under the highest, and with nitrogen can put it further. Its conduction edge passes over up to as many empty levels that are spread over fewer than ten atoms.", "run_times": ["r²SCAN and HSE06 on the channel's crystal (8 atoms): 8 s on 16 vCPUs (Intel Xeon).", "melt, quench and vibrations of the glass with PET-MAD, 6 runs (110 atoms): 2,992 to 3,443 s each on 4 vCPUs (AMD EPYC).", "r²SCAN relaxation of the glass in the DFT code, 6 runs (110 atoms): 153 to 963 s each on 16 vCPUs (AMD EPYC, Intel Xeon).", "levels of the glass in the DFT code, once with HSE06 and twice with dielectric-dependent PBE0, 6 runs (110 atoms): 305 to 1,086 s each on 16 vCPUs (AMD EPYC, Intel Xeon).", "melt and quench of the insulator on the channel with PET-MAD, 10 runs (285 atoms): 688 to 1,460 s each on 16 vCPUs (AMD EPYC, Intel Xeon).", "r²SCAN relaxation of the stack in the DFT code, 10 runs (381 atoms): 177 to 743 s each on 16 vCPUs (AMD EPYC, Intel Xeon)."]}